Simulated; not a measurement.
{"formula": "PaH3", "space_group": "Pm-3n", "property": "electric field gradients and quadrupole couplings", "method": {"name": "r²SCAN", "program": "dft", "known_error": "In our tests on 74 crystals, none a known magnet or with a U, 83 quadrupole couplings lay typically 10% from the measured ones, but small ones can be far off, and in four salts with nearly degenerate d orbitals Fe's Mössbauer splittings were mostly 1.6 to 3 times too large."}, "notes": ["The gradients are for atoms at rest. Vzz is the tensor's principal value of largest size. A coupling is the size of eQVzz/h, for the isotope's tabulated quadrupole moment Q (Stone, IAEA, INDC(NDS)-0833, 2021). A site's number counts its element's sites in the structure's order.", "Spin–orbit coupling is left out, which can move the gradients at and beside Pa. In our tests it moved some heavy elements' by next to nothing, and Bi's in Bi₂Se₃ by over half.", "The gradients are those of the magnetic state, whose order, uneven filling of the orbitals or slight distortion can give a site a gradient or an asymmetry that the structure's symmetry forbids. Where it makes a site's atoms differ, the largest is given. An NQR line leaves out the hyperfine field of that order, which would split it.", "Our tests had no ²H.", "The remaining notes are on the crystal's structure and ground state.", "Few compounds of Pa have been made, so a missing competing phase is likelier than usual.", "A partly filled 5f shell has several states in r²SCAN, and a calculation can end in one that is up to 0.1 eV per atom above the lowest, with another gap and another ranking of the magnetic orders. In our tests, r²SCAN's volumes for metals with moments on uranium, plutonium or americium ran from 6% too small to 15% too large.", "The ground state's moments on protactinium are the spins alone, without the orbital moments that spin–orbit coupling brings. The real moments on protactinium, and their order, may be quite different, and in many such metals they vanish.", "DFT can miss strong correlation in the 5f bands of protactinium, so the real states at the Fermi level may be quite different.", "r²SCAN can give a metal moments that are too large, or that the real one lacks, and can choose the wrong order."], "caution": "The crystal's structure or ground state is in some doubt; see the notes after the results.", "structure": {"cell": {"a": 6.711}, "sites": [["Pa", "2a", 0, 0, 0], ["Pa", "6c", 0.25, 0, 0.5], ["H", "24k", 0, 0.1544, 0.303]], "relaxed_in": "r²SCAN", "starting_structure": "a calculated one from the Materials Project"}, "values": {"sites": {"Pa1": {"Vzz_1e21_V_per_m2": 0.0}, "Pa2": {"Vzz_1e21_V_per_m2": null}, "H": {"Vzz_1e21_V_per_m2": -0.19, "asymmetry": 0.27, "Vzz_axis": "along ⟨100⟩", "isotope": "2H", "quadrupole_coupling_size_MHz": 0.013, "highest_NQR_line_MHz": 0.01}}}, "ground_state": {"method": "r²SCAN", "program": "dft", "energy_above_hull_meV_per_atom": 0, "magnetic_order": "ferromagnetic"}, "notes_on_the_results": {"notes": ["In 10²¹ V/m², Vzz comes out as −5.28 (asymmetry 0.00) at Pa2. That isn't given as a value, since the f shell may be partly filled, and this calculation can't be relied on for which of its orbitals are filled.", "The remaining notes are on the crystal's structure and ground state.", "Only estimates put some other structures of this formula higher, so one may still be lower. They rest partly on a stored DFT result in the DFT code's r²SCAN, and partly on a structure that a learned potential relaxed, and DFT didn't."]}, "run_times": {"this_property": ["r²SCAN single point with electric field gradients, 2 runs (32 atoms, spin-polarised): 38 s (256 k-points) and 41 s (500 k-points) on 16 vCPUs (AMD EPYC)."]}}